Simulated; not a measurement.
{"step": "SiH3CH3* → SiH2CH3* + H*", "covered_by": "CH2CHCH2*, 7 in the cell, or 4.4 a nm²", "face": "MnP-type RhSi(011)", "about": "Part of a network of reactions for the thermal atomic layer deposition of RhSi on itself. The slab was cut from the crystal at rev-vdW-DF2's lattice (a = 5.570, b = 3.107, c = 6.393 Å), and is 7.0 Å thick, with its lowest 50% of atoms held and Si outermost. In rev-vdW-DF2 it had the lowest surface energy of 38 endings of 9 low-index faces that aren't polar, each in its smallest cell, at chemical potentials midway between those of the film's equilibria with its two neighbouring solids. In rev-vdW-DF2's tests of this slab with Cl, CO and an adatom, a finer k-mesh than the energies' moved an energy of adsorption by up to 0.02 eV (1.2%), and more held layers by 0.05 eV (3.8%), where the percentages are of those energies' mean size. The film is taken to be this form of the crystal, though it may grow in another, or be amorphous.", "method": "Plane-wave PAW DFT in our DFT code. rev-vdW-DF2 made the structures and vibrations, from starts that learned potentials proposed, and r²SCAN+rVV10, optB88-vdW and RPBE are single points on those structures. optB88-vdW is close kin to rev-vdW-DF2, so their agreement shows little. RPBE has no dispersion, so it binds large fragments too weakly, to the slab and to each other. A star marks what is adsorbed. Energies are electronic, with no zero-point energy unless they say so. PET-MAD ran with D3 dispersion. The slab is Rh48Si48, with its lowest 48 atoms held, in a cell of 1.58 nm² by 27.5 Å, with a dipole correction. Its k-mesh is 2×2 shifted for structures and 2×2 shifted for energies, which are extrapolated from a Gaussian smearing of 0.2 eV. Each energy had a search for lower electronic states. rev-vdW-DF2's also tested for a magnet, and the other methods have spin only where it found one. In a bond or a structure the slab's atoms are marked (s) and the layer's (l), and z is from the slab's highest atom under the layer alone. Atoms count as bonded within 1.22 times the sum of their covalent radii plus 0.1 Å, and hollows of different stacking aren't told apart. Wavenumbers are with the slab held still, so by the reduced mass the stretch of a bond to one of its atoms is too low, by up to about half where that atom is much the lighter. The layer is held still too, so the stretch of a heavy atom's bond to one of its light atoms can be several times too low. The layer's copies are spectators, and whatever the equation names is added to them. Every structure has that same count, which stay whole on the slab but are arranged anew, and its energy is taken against the layer alone, as its own search arranged it, which needn't be the lowest way. What is added can squeeze the spectators into the rest of a small cell, which can cost more than on a wide face at this coverage. Only a metal atom that is added, bare or in a complex, may bond to spectators, and not if one of its ligands is their like. Any other bond to one counts as another species, and so as another step. Whether such a layer would form, or last at a process's temperature, isn't tested here. Each reactant and product is at its lowest found, in a cell of its own with the whole layer. But SiH3CH3* was sought by landing the free molecule, so a lower form may lie behind a barrier. A path may pass through such a form, and the values still count from the given one.", "the_layer_alone_in_rev-vdW-DF2": {"copies_by_their_bonds": {"C to 1 Si": 4, "C to 1 Rh (×2); C to 1 Si": 2, "C to 1 Rh; C to 1 Si (×2)": 1}}, "search": "The learned potential PET-MAD began 18 scans and 40 guesses with the bonds half made, tried tops in 64 further arrangements of the spectators, and refined the lowest. DFT tried 2 of its lowest paths, and a lower one may exist. Moves between sites, of the spectators too, are taken to be faster than the step.", "known_errors": ["Against 15 barriers of small molecules on Ru, Rh, Ir and NiAl, derived from measurements (three are those of functionals that match molecular beams, one of them RPBE), the mean absolute error was 0.41 eV (46% of the mean size) in rev-vdW-DF2, 0.50 (55%) in r²SCAN+rVV10, 0.35 (39%) in optB88-vdW and 0.16 (18%) in RPBE. On average rev-vdW-DF2 put the 7 from the gas 0.56 eV (77%) too low, the 5 splittings on the surface 0.29 eV (31%) too low and the 3 recombinations 0.28 eV (22%) too high. In rev-vdW-DF2, 29 differences between them of over 0.2 eV (0.87 on average) were 58% off, and 86% had the right sign. So rev-vdW-DF2 missed our pass mark (0.2 eV and 25%, with differences under 50% off and 85% right in sign). RPBE met it. Trends between faces are barely tested. No measured case had a halogen, a precursor or a large ligand, or was on Mo or a silicide.", "That check is of clean faces. Among spectators only two values were checked, water's binding among O on Ru and CO's barrier to burning among O on Rh (with 0.44 of a layer, against the measured 0.5), and the mean absolute error was 0.18 eV (20% of the mean size) in rev-vdW-DF2, 0.33 (37%) in r²SCAN+rVV10, 0.18 (21%) in optB88-vdW and 0.27 (30%) in RPBE. These are too few for a pass.", "A lower arrangement may exist. A fragment that is no step's reactant has seldom had such a start.", "Of 161 random states and tops on covered faces, a search twice as long from another seed found one lower by over 0.1 eV for 29 (18%), by 1.12 eV at most, and only a higher one for 25. It found one for 1 of the 2 that had none.", "In 14 random cases with no spin in the narrower cells, VASP's r²SCAN+rVV10 gave the saddles' heights over their two ends within 0.008 eV of this program's on average (1.0% of their mean size), and 0.04 eV at worst."], "outcome": "The top is a saddle that was converged on DFT's forces, with a negative curvature along its mode. DFT relaxations from its two sides gave the structures before and after it. Those could stop at 0.05 eV/Å, so either may be a shelf and no true minimum. The saddle's mode hardly changes the reacting Si–H distance, so it's mainly another motion, such as a turn, a slide or an approach to the slab.", "top_above_the_reactants_eV": {"covered": {"rev-vdW-DF2": 0.72, "r²SCAN+rVV10": 0.61, "optB88-vdW": 0.94, "RPBE": 1.98, "range": "1.37 eV, 129% of their mean size (0.33 eV without RPBE)"}, "clean": {"rev-vdW-DF2": 0.05, "r²SCAN+rVV10": 0.08, "optB88-vdW": 0.02, "RPBE": 0.03}}, "top_above_the_free_molecule_eV": {"covered": {"rev-vdW-DF2": 0.42, "r²SCAN+rVV10": 0.3, "optB88-vdW": 0.53, "RPBE": 2.14, "range": "1.84 eV, 217% of their mean size (0.23 eV without RPBE)", "signs": "agree"}, "clean": {"rev-vdW-DF2": -0.44, "r²SCAN+rVV10": -0.51, "optB88-vdW": -0.44, "RPBE": 0.2}}, "top_above_the_products_eV": {"covered": {"rev-vdW-DF2": 1.18, "r²SCAN+rVV10": 1.31, "optB88-vdW": 1.15, "RPBE": 1.5, "range": "0.35 eV, 27% of their mean size (0.16 eV without RPBE)"}, "clean": {"rev-vdW-DF2": 1.11, "r²SCAN+rVV10": 1.26, "optB88-vdW": 1.04, "RPBE": 0.98}}, "reaction_energy_eV": {"covered": {"rev-vdW-DF2": -0.46, "r²SCAN+rVV10": -0.7, "optB88-vdW": -0.21, "RPBE": 0.48, "range": "1.18 eV, 255% of their mean size (0.49 eV without RPBE)", "signs": "differ, but only by RPBE's"}, "clean": {"rev-vdW-DF2": -1.06, "r²SCAN+rVV10": -1.18, "optB88-vdW": -1.02, "RPBE": -0.95}}, "rise_of_the_top_from_the_clean_face_eV": {"rev-vdW-DF2": 0.86, "r²SCAN+rVV10": 0.81, "optB88-vdW": 0.97, "RPBE": 1.95, "range": "1.14 eV, 99% of their mean size (0.16 eV without RPBE)", "signs": "agree"}, "rates": {"about": "By transition-state theory, at kT/h over the highest in free energy of the top and the two sides, with no tunnelling, diffusion or count of equivalent paths. Where two fragments meet, a constant is per site, and is to be multiplied by both coverages. The adsorbate's atoms vibrate harmonically on a rigid slab, with imaginary modes and those under 50 cm⁻¹ raised to that, which understates the entropy of what is loosely bound. They leave out the layer's own vibrations and the entropy of its arrangements.", "°C": [200, 300, 400], "forward": {"rev-vdW-DF2_zero_point_change_to_the_top_eV": 0.0, "rev-vdW-DF2_prefactor_over_the_top_at_300_°C_per_s": "5.0e+10", "log10_rate_constant_per_s": {"rev-vdW-DF2": [3.1, 4.4, 5.3], "r²SCAN+rVV10": [4.3, 5.4, 6.1], "optB88-vdW": [0.7, 2.4, 3.6], "RPBE": [-10.4, -6.7, -4.2], "range": [14.7, 12.1, 10.3], "range_without_RPBE": [3.6, 3.0, 2.5]}}, "backward": {"rev-vdW-DF2_zero_point_change_to_the_top_eV": 0.04, "rev-vdW-DF2_prefactor_over_the_top_at_300_°C_per_s": "1.4e+13", "log10_rate_constant_per_s": {"rev-vdW-DF2": [0.1, 2.4, 4.0], "r²SCAN+rVV10": [-1.2, 1.3, 3.1], "optB88-vdW": [0.5, 2.7, 4.2], "RPBE": [-3.3, -0.4, 1.6], "range": [3.8, 3.1, 2.6], "range_without_RPBE": [1.7, 1.4, 1.1]}}, "from_the_gas": {"about": "Of an ideal gas that is trapped at every collision, and then either leaves or takes this step, on 15 sites a nm². It assumes a free way to where the path begins, which may be a ready hole in the layer, so the real chance may be orders of magnitude lower.", "collisions_per_site_and_s_at_10_Pa": [12000.0, 11000.0, 10000.0], "log10_chance_per_collision_if_the_way_in_is_free": {"rev-vdW-DF2": [-9.1, -8.1, -7.5], "r²SCAN+rVV10": [-7.9, -7.1, -6.6], "optB88-vdW": [-10.2, -9.1, -8.3], "RPBE": [-27.5, -23.3, -20.4], "range": [19.6, 16.2, 13.8], "range_without_RPBE": [2.3, 2.0, 1.7]}}}, "in_rev-vdW-DF2": {"apart": {"SiH3CH3*": "it lies clear of the slab", "SiH2CH3*": "Si to 2 Rh; H to 1 Rh", "H*": "H to 1 Rh"}, "along_the_path": {"before": {"eV_against_the_top_on_the_structures_mesh": -0.35, "parting_Si5–H8_Å": 1.5, "bonded": "it lies clear of the slab"}, "top": {"eV_against_the_top_on_the_structures_mesh": 0.0, "parting_Si5–H8_Å": 1.59, "bonded": "Si to 1 Rh; H to 1 Rh"}, "after": {"eV_against_the_top_on_the_structures_mesh": -0.23, "parting_Si5–H8_Å": 2.19, "bonded": "Si to 1 Rh; H to 2 Rh"}}, "at_the_top": {"bonds_to_the_slab_Å": {"Si5–Rh(s)": [2.99], "H8–Rh(s)": [1.8]}, "own_bonds_Å": {"C1–H2": 1.1, "C1–H3": 1.1, "C1–H4": 1.1, "C1–Si5": 1.87, "Si5–H6": 1.5, "Si5–H7": 1.48, "Si5–H8": 1.59}, "bader_charge_e": 0.03, "bader_charges_e": {"C1": -0.74, "H2": 0.01, "H3": 0.03, "H4": 0.01, "Si5": 2.56, "H6": -0.65, "H7": -0.65, "H8": -0.55}, "work_function_eV": {"the_layer_alone": 4.34, "with_it": 4.07}, "wavenumbers_cm-1": "59i 63 124 153 159 226 450 518 646 697 741 826 871 953 1016 1231 1382 1392 1592 2100 2227 2929 3001 3053", "to_the_nearest_spectators_Å": ["H4–H(l) 1.91", "H6–H(l) 2.30", "Si5–H(l) 2.43"], "structure_Å": "C1 0.00 0.00 2.42; H2 -0.43 0.11 3.43; H3 -0.81 0.02 1.68; H4 0.48 -0.98 2.34; Si5 1.28 1.33 2.12; H6 0.92 2.58 2.87; H7 2.60 0.91 2.64; H8 1.22 1.99 0.67; Rh(s) 2.21 1.39 -0.72; H(l) -0.33 -2.71 2.36; H(l) 0.30 4.67 2.15; H(l) 2.90 3.14 1.99"}}, "notes": ["SiH3CH3* is bound differently on the clean face (Si to 1 Rh; H to 1 Rh), so the two faces' values are of unlike states.", "In RPBE the reactant lies above the free molecule at this structure, so barriers and rates from that state mean little there."], "run_times": ["a search for a fragment's layers with the learned potential PET-MAD (208 atoms): 9,397 s on 16 vCPUs (AMD EPYC).", "anneals by molecular dynamics, and relaxations with a learned potential, and not DFT (152 atoms): 125 s on one shared H100.", "relaxations with a learned potential, and not DFT (152 atoms): 3 s on one shared H100.", "rev-vdW-DF2 relaxation of a slab in our DFT code, 4 runs (152 atoms): 181 to 674 s each on 16 vCPUs (AMD EPYC).", "rev-vdW-DF2 single point on a slab in our DFT code, with a search for lower electronic states, 4 runs (152 to 160 atoms): 73 to 438 s each on 16 vCPUs (AMD EPYC, Intel Xeon).", "a search for a fragment's poses with the learned potential PET-MAD (104 atoms): 218 s on 16 vCPUs (AMD EPYC).", "a search for a step's saddles with the learned potential PET-MAD, 2 runs (104 to 160 atoms): 1,896 to 2,273 s each on 16 vCPUs (AMD EPYC, Intel Xeon).", "a search for a fragment's poses among spectators with the learned potential PET-MAD (160 atoms): 728 s on 16 vCPUs (AMD EPYC).", "rev-vdW-DF2 search for a saddle and its ends in our DFT code, with the learned potential PET-MAD choosing the steps (160 atoms): 1,472 s on 16 vCPUs (Intel Xeon).", "r²SCAN+rVV10 single point on a slab in our DFT code, with a search for lower electronic states, 2 runs (152 to 160 atoms): 179 to 268 s each on 16 vCPUs (AMD EPYC, Intel Xeon).", "optB88-vdW single point on a slab in our DFT code, with a search for lower electronic states, 2 runs (152 to 160 atoms): 48 to 51 s each on 16 vCPUs (AMD EPYC).", "RPBE single point on a slab in our DFT code, with a search for lower electronic states, 2 runs (152 to 160 atoms): 39 to 46 s each on 16 vCPUs (AMD EPYC).", "rev-vdW-DF2 force constants of an adsorbate by finite differences in our DFT code, 2 runs (160 atoms): 863 to 957 s each on 16 vCPUs (Intel Xeon)."]}